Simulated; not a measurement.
{"material": "ScIr₂ on 4H-SiC(000-1)", "family": "contacts to silicon carbide", "design": {"semiconductor": "4H-SiC", "face": "(000-1)", "contact": "ScIr2"}, "name": "ScIr₂ on 4H-SiC(000-1)", "semiconductor": "4H-SiC", "semiconductor_face": "(000-1)", "contact": "ScIr2", "contact_structure": "relaxed from COD 2310175", "contact_space_group": "Fd-3m", "spin": "none, so any magnetic order is left out", "terminating_element": null, "segregated_element": null, "method": "Periodic cells of alternating semiconductor and contact, each with two interfaces and its own orientation of the contact, which takes the strain. The learned potential PET-MAD chose each cell's endings and arrangement. Our DFT code then relaxed all but the semiconductor's middle in r²SCAN (PAW, 480 eV). A barrier joins r²SCAN's Fermi level to the bulk's HSE06 band edges through the electrostatic potential in that middle, with spin–orbit coupling in the valence edge. It is the named face's, and the interface energy is the mean of that face's and the opposite one's. The interface energy is against the bulk semiconductor and the strained contact, whose strain energy is the learned potential's, at the chemical potentials given, which are in the middle of any range that is left free, and against the pure element for any added atoms. That with no reservoir has each cell at the potentials that favour it least, of those that the two crystals allow. A relaxation has settled once its forces are under 0.12 eV/Å and the next step promises under 0.03 eV, or once they are under 0.35 eV/Å and two steps have gained under 0.03 eV.", "check_against_measurements": {"summary": "This method failed its comparison with measurements on such contacts. Against 8 published barriers of cleanly laid or reacted contacts on bare 6H-SiC, it was 0.39 eV off (root mean square), and 0.18 eV too high on average. Seven more, on oxygen-covered 3C-SiC, were 0.71 eV too low. Over all 15, the difference between two contacts was 0.51 eV off, which is worse than the 0.41 eV of predicting none, and had the right sign in only 12 of 23 pairs that differ by 0.2 eV or more. Most compounds, and interface energies, are unchecked. The calculated gaps are 0.11 to 0.14 eV under the measured ones in Hara's thesis (Kyoto University). So these values are this method's, and aren't known to be a real contact's.", "properties": {}}, "notes": ["with one cell, the barrier is that of the arrangement found, and another search could give a different one", "on this polar face the barrier is rough, as the potential's slope in the semiconductor's middle is followed in a straight line to the face", "every interface is clean and at 0 K; the search lets the outer 3 to 4 Å of each crystal mix, which for a reactive metal can take up most or all of the contact, as that may be only 11 Å thick", "the search is short and can miss the lowest arrangement, and the barriers have no image lowering or band bending", "the k-mesh is shifted to leave out the zone's centre, so states at a band's very edge aren't sampled; a negative barrier means that the Fermi level lies in the band, and its size is rough", "VASP supplied the band edges' small steps from the k-mesh to the true extrema, and the spin–orbit shift", "the search could add or remove outer atoms, so the element that meets the contact needn't be the one that usually ends this face"], "electron_barrier_eV": 1.15, "hole_barrier_eV": 1.98, "hse06_band_gap_eV": 3.14, "interface_energy_J_per_m2": 0.9, "interface_energy_with_no_reservoir_J_per_m2": 1.25, "values_are": "means over the cells", "cells_without_a_result": 0, "barrier_standard_error_eV": 0.27, "barrier_standard_error_is": "from the 0.27 eV by which such a contact's cells usually scatter", "chemical_potentials_against_the_elements_eV": {"Si": -0.36, "C": -0.36, "Sc": -1.24, "Ir": -0.62}, "cells": [{"contact_face": "(111)", "contact_strains_percent": [2.4, 2.4], "area_angstrom2": 24.6, "formula": "C24Ir12Sc6Si27", "electron_barrier_eV": 1.15, "hole_barrier_eV": 1.98, "interface_energy_J_per_m2": 0.9, "rough_electron_barrier_at_the_opposite_face_eV": 1.54, "k_mesh": [6, 6, 1], "largest_force_eV_per_angstrom": 0.118, "relaxation_settled": true, "thickest_mixed_layer_angstrom": 0.0, "contact_atoms": 18, "contact_atoms_over_3.6_angstrom_from_the_semiconductors": 11, "structure_from_the_learned_potential": {"lattice_angstrom": [[4.614, 2.664, 0.0], [-4.614, 2.664, 0.0], [-0.019, -1.756, 34.371]], "species": ["Ir", "Ir", "Ir", "Sc", "Sc", "Ir", "Si", "Si", "Si", "C", "C", "C", "Si", "Si", "Si", "C", "C", "C", "Si", "Si", "Si", "C", "C", "C", "Si", "Si", "Si", "C", "C", "C", "Si", "Si", "Si", "C", "C", "C", "Si", "Si", "Si", "C", "C", "C", "Si", "Si", "Si", "C", "C", "C", "Si", "Si", "Si", "C", "C", "C", "Si", "Si", "Si", "Ir", "Ir", "Ir", "Sc", "Ir", "Sc", "Ir", "Ir", "Ir", "Sc", "Ir", "Sc"], "cartesian_positions_angstrom": [[0.635, 2.098, -14.726], [-3.648, 2.148, -14.708], [-1.56, 3.729, -14.708], [3.091, 3.552, -13.294], [0.009, 3.55, -12.53], [1.538, 0.901, -12.425], [-1.694, 2.698, -10.446], [0.108, 0.126, -10.447], [1.592, 2.512, -10.442], [0.002, 3.556, -9.952], [3.076, 3.554, -9.857], [-3.074, 3.553, -9.548], [0.0, 3.555, -7.95], [-1.538, 0.891, -7.913], [-3.075, 3.554, -7.748], [-1.509, 4.453, -7.256], [-0.024, 1.798, -7.258], [1.533, 4.411, -7.256], [-0.012, 1.789, -5.356], [1.536, 4.424, -5.354], [-1.521, 4.448, -5.354], [1.538, 0.889, -4.74], [-1.536, 0.89, -4.719], [0.0, 3.553, -4.713], [1.538, 0.888, -2.832], [-1.538, 0.888, -2.832], [0.0, 3.552, -2.832], [-1.538, 2.664, -2.209], [0.0, 0.0, -2.209], [1.538, 2.664, -2.209], [-1.538, 2.664, -0.315], [0.0, 0.0, -0.315], [1.538, 2.664, -0.315], [1.538, 0.888, 0.315], [-1.538, 0.888, 0.315], [0.0, 3.552, 0.315], [1.538, 0.888, 2.203], [-1.538, 0.888, 2.203], [0.0, 3.552, 2.203], [0.0, 1.776, 2.826], [1.538, 4.44, 2.826], [-1.538, 4.44, 2.826], [-0.0, 1.775, 4.722], [1.538, 4.439, 4.716], [-1.538, 4.439, 4.716], [1.541, 0.884, 5.355], [-1.542, 0.885, 5.356], [0.0, 3.555, 5.354], [-0.001, 3.556, 7.239], [-3.07, 3.544, 7.24], [-1.545, 0.882, 7.242], [1.528, 2.654, 7.862], [-1.528, 2.658, 7.869], [-0.001, 0.007, 7.872], [1.208, 2.485, 9.717], [-1.218, 2.473, 9.726], [0.011, 0.366, 9.729], [2.66, 3.317, 11.238], [-2.668, 3.312, 11.265], [-0.018, 4.023, 11.273], [0.024, 1.73, 12.956], [3.042, 1.851, 13.379], [1.568, 4.368, 13.876], [-0.682, 2.99, 15.349], [1.604, 1.59, 15.524], [3.914, 2.974, 15.556], [1.558, 4.386, 17.034], [-0.028, 1.847, 17.584], [-1.526, 4.412, 18.002]]}, "structure_relaxed_in_r2scan": {"lattice_angstrom": [[4.614, 2.664, 0.0], [-4.614, 2.664, 0.0], [-0.021, -1.798, 34.335]], "species": ["Ir", "Ir", "Ir", "Sc", "Sc", "Ir", "Si", "Si", "Si", "C", "C", "C", "Si", "Si", "Si", "C", "C", "C", "Si", "Si", "Si", "C", "C", "C", "Si", "Si", "Si", "C", "C", "C", "Si", "Si", "Si", "C", "C", "C", "Si", "Si", "Si", "C", "C", "C", "Si", "Si", "Si", "C", "C", "C", "Si", "Si", "Si", "C", "C", "C", "Si", "Si", "Si", "Ir", "Ir", "Ir", "Sc", "Ir", "Sc", "Ir", "Ir", "Ir", "Sc", "Ir", "Sc"], "cartesian_positions_angstrom": [[0.611, 2.104, -14.712], [-3.669, 2.141, -14.7], [-1.56, 3.72, -14.724], [3.079, 3.542, -13.294], [0.003, 3.545, -12.482], [1.55, 0.896, -12.445], [-1.686, 2.68, -10.444], [0.096, 0.123, -10.441], [1.605, 2.522, -10.44], [0.004, 3.55, -9.942], [3.081, 3.552, -9.818], [-3.072, 3.549, -9.556], [0.002, 3.552, -7.948], [-1.534, 0.887, -7.901], [-3.072, 3.551, -7.759], [-1.51, 4.446, -7.246], [-0.015, 1.794, -7.247], [1.535, 4.413, -7.247], [-0.01, 1.788, -5.353], [1.535, 4.423, -5.353], [-1.52, 4.443, -5.353], [1.539, 0.888, -4.735], [-1.536, 0.887, -4.716], [0.002, 3.552, -4.708], [1.538, 0.888, -2.832], [-1.538, 0.888, -2.832], [0.0, 3.552, -2.832], [-1.538, 2.664, -2.209], [0.0, 0.0, -2.209], [1.538, 2.664, -2.209], [-1.538, 2.664, -0.315], [0.0, 0.0, -0.315], [1.538, 2.664, -0.315], [1.538, 0.888, 0.315], [-1.538, 0.888, 0.315], [0.0, 3.552, 0.315], [1.538, 0.888, 2.203], [-1.538, 0.888, 2.203], [0.0, 3.552, 2.203], [0.0, 1.776, 2.826], [1.538, 4.44, 2.826], [-1.538, 4.44, 2.826], [0.003, 1.774, 4.726], [1.54, 4.438, 4.718], [-1.536, 4.438, 4.72], [1.546, 0.882, 5.354], [-1.541, 0.885, 5.355], [0.003, 3.555, 5.355], [0.005, 3.555, 7.242], [-3.066, 3.545, 7.241], [-1.539, 0.883, 7.243], [1.535, 2.654, 7.867], [-1.524, 2.658, 7.869], [0.003, 0.007, 7.867], [1.21, 2.458, 9.728], [-1.191, 2.473, 9.731], [-0.002, 0.387, 9.727], [2.654, 3.316, 11.249], [-2.651, 3.301, 11.254], [0.016, 4.039, 11.253], [0.007, 1.754, 12.897], [3.098, 1.786, 13.351], [1.542, 4.417, 13.859], [-0.882, 2.996, 15.406], [1.535, 1.86, 15.43], [3.953, 3.005, 15.468], [1.524, 4.405, 17.015], [0.01, 1.772, 17.547], [-1.542, 4.401, 17.955]]}}], "notes_on_the_results": {"notes": ["the search could add or remove atoms at the chemical potentials given, as if from a reservoir, and the interface energy includes what that gained; had the two crystals been their only source, with pure elements left over, the same cells would give 1.25 J/m², or less if those elements reacted in turn"]}, "run_times": ["structure search with the learned potential PET-MAD (69 atoms): 443 s on 16 vCPUs (AMD EPYC).", "r²SCAN relaxation in our DFT code (69 atoms): 80 s on 16 vCPUs (AMD EPYC).", "r²SCAN single point in our DFT code (69 atoms): 113 s on 16 vCPUs (AMD EPYC)."]}